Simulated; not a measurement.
{"formula": "CsKAu2", "space_group": "Amm2", "property": "refractive index and optical absorption", "method": {"name": "r²SCAN by independent particles, moved to HSE06's gap, without excitons, local fields, phonons or spin–orbit coupling", "program": "dft", "known_error": "In our test on PbTe, whose gap spin–orbit coupling nearly closes, this method falsely made it a solar cell of 28% efficiency."}, "notes": ["If p, d or f levels of Au form a band edge, spin–orbit coupling mixes them, which can brighten a weak or forbidden transition, though not one that parity forbids, and can shrink the spread between polarisations.", "Coordinates of k are in the reciprocal axes of the conventional cell.", "The remaining notes are on the crystal's structure and ground state.", "The ground state's two gaps alone don't show whether spin–orbit coupling has inverted the bands.", "In an intermetallic compound, boride, carbide or silicide of a transition metal, the gap in r²SCAN can be too wide as well as too narrow.", "With spin–orbit coupling a gap in r²SCAN is usually too narrow, unless the bands are inverted, so it needn't be nearer the real one than the gap without."], "caution": "Some of these results are doubtful; see the notes after them.", "structure": {"cell": {"a": 4.891, "b": 4.787, "c": 12.53}, "sites": [["Cs", "2a", 0, 0, 0], ["K", "2b", 0.5, 0, 0.2788], ["Au", "2a", 0, 0, 0.7127], ["Au", "2b", 0.5, 0, 0.5876]], "relaxed_in": "r²SCAN", "starting_structure": "a calculated one from the Alexandria database"}, "values": {"refractive_index_at_long_wavelengths": 3.23, "electronic_permittivity": 10.4, "refractive_index_at_589_nm": 2.88, "refractive_index_at_589_nm_by_polarisation": {"along a": 3.25, "along b": 2.95, "along c": 2.59}, "birefringence_at_long_wavelengths": 1.096, "birefringence_at_589_nm": 0.667, "abbe_number": null, "onset_of_direct_absorption_at_1_per_μm_eV": 0.32, "onset_above_band_gap_eV": 0.09, "onset_of_direct_absorption_at_10_per_μm_eV": 1.24, "direct_absorption_at_589_nm_per_μm": 29, "efficiency_of_an_ideal_solar_cell_0.5_μm_thick_by_direct_absorption_percent": 2.2}, "ground_state": {"method": "r²SCAN", "program": "dft", "energy_above_hull_meV_per_atom": 24, "magnetic_order": "none"}, "notes_on_the_results": {"notes": ["Spin–orbit coupling takes much of HSE06's gap, so this spectrum, which lacks it, may be far from the real one.", "Every transition is moved down by 0.05 eV, which makes the least direct gap 0.28 eV, as in HSE06. The band gap in HSE06 is 0.23 eV, and without phonons nothing is absorbed between the two.", "The transition across r²SCAN's least direct gap, at a point near k = (0, 0.46, 0), is weak: its Kane energy 2|p|²/m is 0.72 eV, as a mean over polarisations (0.00 along a, 0.02 along b and 2.1 along c). The first transition at that point whose mean Kane energy is 1 eV or more lies 1.67 eV higher.", "Some polarisation reaches 1 per μm at 0.28 eV, and at 0.80 eV all of them do, a spread of 0.51 eV. By axis, it is first reached at 0.80 eV along a, 0.68 eV along b and 0.28 eV along c.", "Up to 7 eV, the mean ε₂, smoothed by 0.1 eV, has peaks of 8.8 at 2.8 eV and 6.9 at 3.5 eV.", "Light of 589 nm lies above the direct gap, so the index there is the real part of a complex one, which we haven't tested and which can change fast with the wavelength. The mean index doesn't rise from 656 nm to 486, where it is 3.00 and 2.59, so it has no Abbe number.", "Sunlight (AM1.5G) offers 69.0 mA/cm² above the band gap of 0.23 eV, of which a film 500 nm thick on a mirror, with no reflection at its front, absorbs 67.0. With only the radiative loss of a perfect absorber with that gap, a film's efficiency would be 2.2%.", "Spin–orbit coupling, which is left out, narrows the least direct gap by 0.09 eV, and may move the onsets by as much. A solar cell's efficiency could be far from this one.", "Spin–orbit coupling may invert these bands, which would make this spectrum's edge false.", "The onsets share the error of HSE06's gap. In our tests on 27 semiconductors to which it gave under 1 eV, HSE06 missed the measured gap by 0.2 eV on average."]}, "run_times": {"this_property": ["HSE06 single point with band energies (4 atoms, 162 k-points, bands at 4 k-points): 36 s on 16 vCPUs (Intel Xeon).", "r²SCAN single point with independent-particle optics (4 atoms, 200 k-points, 100-point k-mesh for the optics, 54 bands, k·p interpolation between the k-points): 41 s on 4 vCPUs (Intel Xeon).", "r²SCAN single point with independent-particle optics (4 atoms, 200 k-points, 1 k-point for the optics, 7 empty bands): 25 s on 4 vCPUs (Intel Xeon).", "Together these used 14 vCPU-minutes."]}}